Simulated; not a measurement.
{"formula": "Ni6GaAl", "space_group": "P4/mmm", "property": "magnetocrystalline anisotropy and orbital moments", "method": {"name": "r²SCAN with spin–orbit coupling, in the projected form, by second variation, summed by tetrahedra, without the spins' canting", "program": "dft", "known_error": "On 20 ferromagnetic metals in our tests, given their measured structures and orders, it had the measured easy direction for 16 and the anisotropy constant within a factor of two for 10, but another order can reverse its sign. r²SCAN has no unique form for spins that can tilt. On 60 random magnets with small cells, in the DFT code but with smearing, older PAW data and coarser k-meshes, the spin–orbit part in its multicollinear form, which we trust less, differed from the projected form's by a median of 21%, and had the other sign for 6."}, "notes": ["The anisotropy is for 0 K, and includes the dipolar energy. We haven't tested the orbital moments against measurements.", "An element's sites are numbered as they come in the structure.", "The remaining notes are on the crystal's structure and ground state.", "r²SCAN can give a metal moments that are too large, or that the real one lacks, and can choose the wrong order."], "caution": "Some of these results are doubtful; see the notes after them.", "structure": {"cell": {"a": 3.532, "c": 7.068}, "sites": [["Ni", "1a", 0, 0, 0], ["Ni", "1b", 0, 0, 0.5], ["Ni", "4i", 0, 0.5, 0.2508], ["Ga", "1c", 0.5, 0.5, 0], ["Al", "1d", 0.5, 0.5, 0.5]], "relaxed_in": "r²SCAN", "starting_structure": "a calculated one from the Materials Project"}, "values": {"anisotropy_constant_MJ_per_m3": -0.0076, "anisotropy_energy_meV_per_magnetic_atom": -0.0007, "easy_plane_at_right_angles_to": "c", "direction_is_clear_of_the_k_point_error": false, "spin_magnetisation_T": 0.25, "orbital_moments_μB": {"spins along c": {"Ni1": 0.019, "Ni2": 0.018, "Ni3": 0.022}, "spins along a": {"Ni1": 0.024, "Ni2": 0.02, "Ni3": 0.02}}}, "ground_state": {"method": "r²SCAN", "program": "dft", "energy_above_hull_meV_per_atom": 0, "magnetic_order": "ferromagnetic"}, "notes_on_the_results": {"notes": ["Spin–orbit coupling is added to the collinear state by second variation. In r²SCAN the spin moments within atomic spheres are Ni1 0.37, Ni2 0.38, Ni3 0.38, Al −0.03 μB.", "The spins come out lying in the plane at right angles to c. Along c they cost 0.0007 meV per magnetic atom more, so K = −0.0076 MJ/m³, to within about 0.0207 from the k-points and how they are summed. K is too near its error, so which direction is easier isn't settled.", "In meV per magnetic atom, the energy along a less that along c is made of −0.0001 from spin–orbit coupling in second variation with smearing, −0.0006 from removing the smearing and +0.0000 from the dipolar fields between the atoms (without a sample's shape). Half the change in each element's spin–orbit energy is Ni −0.0001, Ga −0.0001, Al +0.0000. That splits what two elements cause together equally between them, and would add up to the first part if second order were exact. The shares leave out what removing the smearing adds, so they are at best a rough guide to which element causes the anisotropy.", "Orbital moments are means over a site's atoms, projected on orthogonalised (Löwdin) atomic orbitals, in second variation, and positive where parallel to the atom's spin.", "The anisotropy field 2|K|/M would be 0.076 T, but no field, magnetic hardness or energy product is given as a value, since K's sign isn't settled.", "The dipolar part is summed over the spin density of the run without spin–orbit coupling. It leaves out each atom's field on itself, taking an atom to be all the points that lie nearest to it.", "In its projected form, r²SCAN sees the spin density only along the direction that is being tested, so a tilt of the spins away from that direction has no exchange field. Symmetry lets the spins cant when they lie along some of these directions. The projected form leaves out the energy of that canting, which can exceed the whole anisotropy, and reverse its sign.", "The finest k-mesh has 3,456 points. The directions' energies are summed on it by tetrahedra, which have no smearing but converge more slowly with the k-mesh. The density, the spin and orbital moments and the elements' shares have a Gaussian smearing of 0.1 eV. The PAW data and the cutoff, of 528 eV, are the defaults of the DFT code."]}, "run_times": {"this_property": ["r²SCAN single point (8 atoms, 432 k-points, spin-polarised): 20 s on 4 vCPUs (Intel Xeon).", "NumPy and SciPy, dipolar sum over the spin density: 4 s on 4 vCPUs (Intel Xeon).", "r²SCAN single point with force-theorem magnetic anisotropy, continued from the converged state (8 atoms, 432 k-points, 3,456-point k-mesh for the non-self-consistent bands, spin-polarised): 2.7 min on 4 vCPUs (Intel Xeon).", "Together these used 12 vCPU-minutes."]}}